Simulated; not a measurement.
{"material": "amorphous Al₆₅Y₃₅ oxide", "family": "amorphous high-κ oxides", "design": {"base": "Al", "second": "Y", "second_percent": 35, "third": null, "third_percent": 0, "fourth": null, "fourth_percent": 0, "nitrogen": 0}, "nominal_atomic_percent": {"Al": 26.0, "O": 60.0, "Y": 14.0}, "method": "One cell of this glass, which learned potentials quenched from the melt and DFT then relaxed. One cell's values scatter about the glass's. Springs kept the hot anions from pairing. So fast a quench leaves more disorder than a real glass has, and the composition may really crystallise or unmix. VASP then calculated the cells in r²SCAN+rVV10 at one k-point, without spin. A cell counts as relaxed if no force is over 0.15 eV/Å. A learned potential proposes how the ions follow a strain or a field, and directions in which it slides are pinned. That can leave one cell's modulus a fifth too high. The moduli are Voigt's averages, an upper bound. Neighbours are counted within 1.32 times the cation's usual distance to its three nearest anions, and their means are over the cations. The mean bond length averages each kind of bond's median. The formation energy is from the elements' crystals and molecules, whose runs had their own cutoff and k-meshes, with no correction. The electrons' responses are plain r²SCAN's. The spectrum is of independent electrons on a finer mesh, with the empty bands raised by HSE06's shift. Tauc's line is fitted where α is 30,000 to 200,000 per cm, and no gap is given where it ends well below the cells' lowest transitions. The index is at 633 nm, from ε∞ in a finite field, with that spectrum's dispersion.", "check_against_measurements": {"summary": "Against measurements on dense films and bulk glasses of oxides and oxynitrides, this method's mean error, and its root-mean-square error in a change, were: density 1% low and 5% (45 cases); Young's modulus 18% low and 21% (29 cases); index 1% high and 3% (34 cases); dielectric constant κ 3% low and 37% (76 cases); Tauc gap 13% low and 23% (31 cases, and 1 with no value). Over amorphous materials of all sorts, they were 1% high and 2% for 50 bond lengths, and 1% high and 13% for 53 coordination numbers. No formation energy or thermal conductivity was compared.", "properties": {"density": {"bar": "met", "least_change_taken_as_resolved": "12%"}, "Young's modulus": {"bar": "missed, with an error in a change of 21% (23% among films), against a bar of 11% and 64% for predicting no change", "least_change_taken_as_resolved": "26%"}, "refractive index": {"bar": "missed, with an error in a change of 4.1% among films, against a bar of 3.5% and 19% for predicting no change", "least_change_taken_as_resolved": "7%"}, "dielectric constant κ": {"bar": "missed, with an error in a change of 37% (45% among films), against a bar of 15% and 90% for predicting no change", "least_change_taken_as_resolved": "57%"}, "Tauc gap": {"bar": "missed, with an error in a change of 23%, against a bar of 9% and 39% for predicting no change", "least_change_taken_as_resolved": "26%"}, "mean bond length": {"bar": "missed, with an error in a change of 2.7% among films, against a bar of 2% and 22% for predicting no change", "least_change_taken_as_resolved": "4%"}, "mean coordination number": {"bar": "missed, with an error in a change of 13% (15% among films), against a bar of 10% and 69% for predicting no change", "least_change_taken_as_resolved": "17%"}}}, "atoms_in_the_cell": {"Al": 26, "O": 60, "Y": 14}, "density_g_per_cm3": 3.894, "youngs_modulus_gpa": 125.572, "mean_coordination": 4.9, "mean_bond_length_angstrom": 2.014, "formation_energy_ev_per_atom": -3.459, "static_dielectric_constant": 11.703, "refractive_index": 1.783, "tauc_gap_ev": 5.768, "bulk_modulus_gpa": 104.351, "shear_modulus_gpa": 48.318, "electronic_dielectric_constant": 3.116, "hse06_gap_between_levels_at_gamma_ev": 5.235, "failures": [], "structure_from_the_learned_potential": {"cubic_cell_side_angstrom": 10.746, "positions_angstrom": {"Al": [[1.65, 6.269, 10.556], [7.118, 3.899, 1.616], [4.062, 0.071, 7.734], [9.247, 2.117, 0.714], [1.867, 8.929, 8.601], [0.926, 0.876, 9.97], [6.281, 7.209, 3.56], [8.014, 4.946, 8.63], [9.241, 8.22, 7.692], [9.423, 9.667, 5.205], [10.684, 3.422, 2.959], [6.555, 2.494, 7.466], [3.405, 8.284, 3.21], [3.564, 10.58, 4.892], [2.362, 4.717, 4.175], [4.177, 5.458, 1.885], [8.337, 9.022, 2.479], [9.699, 5.033, 0.405], [8.367, 6.433, 5.796], [0.39, 3.801, 8.787], [9.442, 3.367, 6.265], [5.551, 10.62, 2.732], [6.262, 9.826, 5.563], [6.904, 6.512, 0.675], [3.862, 3.792, 6.45], [3.26, 2.75, 9.176]], "O": [[4.403, 1.543, 8.608], [5.067, 1.177, 1.711], [5.37, 9.783, 7.092], [5.474, 7.349, 10.7], [5.776, 5.036, 1.175], [10.386, 0.167, 4.451], [9.19, 8.465, 3.94], [10.161, 1.759, 6.803], [10.334, 7.18, 8.498], [5.281, 0.169, 4.501], [1.501, 2.373, 9.139], [8.202, 5.306, 1.277], [4.559, 6.806, 3.015], [0.828, 4.923, 3.231], [3.359, 8.863, 4.835], [4.983, 6.889, 8.081], [6.546, 3.923, 8.6], [1.824, 7.997, 10.151], [10.087, 6.632, 5.546], [4.568, 5.16, 5.591], [7.795, 7.669, 6.91], [3.527, 4.213, 2.916], [4.459, 9.322, 2.254], [5.953, 8.265, 4.863], [3.985, 3.043, 10.725], [8.571, 9.132, 9.077], [2.445, 3.467, 5.452], [5.687, 10.011, 10.179], [0.12, 4.112, 7.097], [2.601, 0.465, 3.633], [7.201, 1.241, 8.471], [9.786, 3.188, 4.488], [7.573, 2.629, 0.5], [7.495, 6.289, 9.683], [0.576, 10.102, 9.102], [2.24, 7.861, 7.316], [1.341, 5.195, 9.233], [9.962, 1.348, 10.076], [3.197, 5.902, 0.519], [7.292, 10.389, 2.773], [9.495, 4.299, 9.502], [5.217, 2.696, 6.328], [2.142, 6.307, 4.964], [0.052, 6.378, 0.656], [10.198, 3.575, 1.231], [7.738, 2.668, 6.07], [7.885, 10.48, 5.57], [7.023, 3.14, 3.167], [9.746, 9.284, 1.492], [1.821, 0.657, 0.694], [2.943, 0.491, 6.401], [1.764, 8.356, 2.599], [8.373, 4.968, 6.859], [9.547, 1.321, 2.212], [3.26, 9.881, 8.964], [7.314, 6.026, 4.419], [10.058, 9.436, 6.781], [7.215, 7.658, 2.08], [1.188, 2.258, 3.078], [3.533, 4.131, 8.126]], "Y": [[6.386, 4.101, 4.977], [10.291, 8.423, 10.389], [6.412, 8.402, 8.794], [0.654, 10.686, 2.494], [5.853, 1.403, 10.351], [9.168, 0.416, 8.131], [0.895, 6.182, 7.018], [8.311, 1.418, 4.003], [3.129, 2.128, 1.938], [4.065, 7.262, 6.15], [1.148, 1.63, 5.347], [0.324, 7.004, 3.59], [3.977, 8.939, 0.155], [4.89, 5.344, 9.51]]}}, "structure_relaxed_by_dft": {"cubic_cell_side_angstrom": 10.741, "positions_angstrom": {"Al": [[1.635, 6.271, 10.592], [7.101, 3.9, 1.681], [4.058, 0.068, 7.74], [9.241, 2.147, 0.694], [1.864, 8.889, 8.575], [0.903, 0.868, 9.942], [6.298, 7.207, 3.543], [7.99, 4.935, 8.587], [9.271, 8.19, 7.689], [9.433, 9.657, 5.193], [10.578, 3.288, 2.907], [6.502, 2.432, 7.504], [3.395, 8.285, 3.205], [3.577, 10.575, 4.886], [2.215, 4.651, 4.11], [4.169, 5.477, 1.911], [8.334, 9.045, 2.45], [9.683, 5.044, 0.377], [8.383, 6.453, 5.76], [0.372, 3.79, 8.803], [9.464, 3.302, 6.289], [5.541, 10.632, 2.714], [6.271, 9.82, 5.563], [6.917, 6.49, 0.67], [3.888, 3.795, 6.388], [3.231, 2.782, 9.149]], "O": [[4.383, 1.549, 8.616], [5.056, 1.233, 1.742], [5.383, 9.802, 7.089], [5.501, 7.326, 10.674], [5.771, 5.042, 1.225], [10.374, 0.176, 4.436], [9.182, 8.48, 3.91], [10.232, 1.737, 6.846], [10.413, 7.189, 8.479], [5.294, 0.154, 4.488], [1.485, 2.36, 9.122], [8.202, 5.282, 1.29], [4.566, 6.82, 3.038], [0.659, 4.867, 3.231], [3.372, 8.858, 4.834], [5.01, 6.89, 8.061], [6.525, 3.913, 8.576], [1.815, 7.98, 10.135], [10.1, 6.65, 5.537], [4.665, 5.169, 5.611], [7.817, 7.642, 6.918], [3.42, 4.234, 2.862], [4.452, 9.328, 2.241], [5.998, 8.267, 4.852], [3.953, 3.112, 10.698], [8.583, 9.108, 9.067], [2.434, 3.489, 5.441], [5.658, 10.0, 10.208], [0.078, 4.13, 7.122], [2.604, 0.447, 3.621], [7.164, 1.2, 8.531], [9.762, 3.143, 4.526], [7.554, 2.624, 0.558], [7.531, 6.267, 9.679], [0.589, 10.088, 9.075], [2.28, 7.804, 7.306], [1.359, 5.118, 9.336], [9.924, 1.306, 10.08], [3.206, 6.009, 0.563], [7.293, 10.421, 2.738], [9.46, 4.303, 9.465], [5.23, 2.677, 6.301], [2.12, 6.265, 4.881], [0.018, 6.41, 0.668], [10.261, 3.583, 1.128], [7.776, 2.565, 6.185], [7.895, 10.469, 5.589], [7.031, 3.188, 3.258], [9.733, 9.384, 1.466], [1.783, 0.682, 0.69], [2.956, 0.49, 6.394], [1.754, 8.355, 2.577], [8.302, 4.949, 6.78], [9.587, 1.541, 2.293], [3.27, 9.832, 8.941], [7.35, 6.044, 4.378], [10.066, 9.412, 6.765], [7.224, 7.67, 2.054], [1.227, 2.292, 3.128], [3.527, 4.138, 8.066]], "Y": [[6.526, 4.14, 5.122], [10.293, 8.445, 10.385], [6.414, 8.409, 8.803], [0.679, 10.687, 2.503], [5.831, 1.398, 10.378], [9.131, 0.404, 8.096], [0.933, 6.149, 6.958], [8.264, 1.429, 4.05], [3.103, 2.162, 1.913], [4.099, 7.245, 6.126], [1.171, 1.62, 5.351], [0.298, 6.975, 3.543], [3.956, 8.869, 0.153], [4.869, 5.342, 9.492]]}}, "run_times": ["melt and quench on the learned potential PET-MAD-S 1.6 (with VASP's single points, to correct its pressure), 5 runs (100 atoms): 6,286 to 7,058 s each on 4 vCPUs (AMD EPYC).", "r²SCAN+rVV10 relaxation in VASP, 6 runs (100 atoms): 210 to 749 s each on 16 vCPUs (AMD EPYC, Intel Xeon).", "r²SCAN response to a field in VASP, 4 runs (100 atoms): 878 to 1,642 s each on 16 vCPUs (AMD EPYC, Intel Xeon).", "r²SCAN+rVV10 force constants in VASP, 4 runs (100 atoms): 420 to 761 s each on 16 vCPUs (AMD EPYC, Intel Xeon).", "r²SCAN+rVV10 elastic constants in VASP, 6 runs (100 atoms): 852 to 1,061 s each on 16 vCPUs (AMD EPYC).", "HSE06 levels in VASP, 4 runs (100 atoms): 126 to 232 s each on 16 vCPUs (AMD EPYC, Intel Xeon).", "r²SCAN optical spectrum in VASP, 4 runs (100 atoms): 682 to 845 s each on 16 vCPUs (AMD EPYC).", "melt and quench on the learned potential PET-MAD-S 1.6 (100 atoms): 8,279 s on 4 vCPUs (AMD EPYC)."]}